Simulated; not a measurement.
{"formula": "CdSiN2", "space_group": "I-42d", "property": "effective masses", "method": {"name": "r²SCAN without spin–orbit coupling or phonons, as the bare bands' conductivity masses, averaged over each edge's carriers at 300 K", "program": "The DFT code and BoltzTraP2 26.3.1", "known_error": "In our tests against HSE06 with spin–orbit coupling, r²SCAN's mean masses were 8% off for the electrons of 12 semiconductors and 13% off for the holes of nine, which were mostly too light."}, "notes": ["A carrier's mass is the harmonic mean over directions.", "The distance to the next band is the least at one k-point, among the states within 0.1 eV of the edge.", "Coordinates of k are in the reciprocal axes of the conventional cell.", "The remaining notes are on the crystal's structure and ground state.", "The gap in r²SCAN is typically 20 to 30% too narrow, by our tests."], "structure": {"cell": {"a": 4.801, "c": 8.165}, "sites": [["Cd", "4a", 0, 0, 0], ["Si", "4b", 0, 0, 0.5], ["N", "8d", 0.3429, 0.25, 0.125]], "relaxed_in": "r²SCAN", "starting_structure": "a calculated one from the Alexandria database"}, "values": {"electron_mass_mₑ": 0.33, "electron_masses_by_direction_mₑ": {"in the ab plane": 0.33, "along c": 0.34}, "electron_density_of_states_mass_mₑ": 0.32, "effective_density_of_conduction_states_at_300_K_per_cm3": 4.6e+18, "conduction_bottom_at": "Γ", "distance_to_the_next_conduction_band_eV": 1.44, "hole_mass_mₑ": 1.2, "hole_masses_by_direction_mₑ": {"in the ab plane": 1.1, "along c": 1.4}, "hole_density_of_states_mass_mₑ": 2.8, "effective_density_of_valence_states_at_300_K_per_cm3": 1.2e+20, "valence_top_at": "near k = (0.32, 0, 1)", "distance_to_the_next_valence_band_eV": 0.3}, "ground_state": {"method": "r²SCAN", "program": "dft", "energy_above_hull_meV_per_atom": 23, "magnetic_order": "none"}, "notes_on_the_results": {"notes": ["The remaining notes are on the crystal's structure and ground state.", "Another structure of this formula, one from the Materials Project in space group Pna2_1, lies 6 meV per atom below the crystal."]}, "run_times": {"this_property": ["r²SCAN single point with band energies, 4 runs (8 atoms, 5×5×5 k-mesh): from 12 s (bands at 76 k-points) to 29 s (bands at 251 k-points) on 4 vCPUs (AMD EPYC), summing to 81 s.", "r²SCAN single point with band energies, 2 runs (8 atoms, 5×5×5 k-mesh, bands at 320 k-points): 7 to 9 s each on 16 vCPUs.", "BoltzTraP2, band interpolation and Boltzmann transport (8 atoms, 3 bands, 635 irreducible k-points): 32 s on 4 vCPUs (AMD EPYC).", "Together these used 12 vCPU-minutes."]}}